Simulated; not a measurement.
{"formula": "AgBr", "space_group": "Fm-3m", "property": "the volume at which its energy is least, and the bulk modulus", "method": {"name": "AFQMC on the volume, starting from the crystal as relaxed in r²SCAN", "program": "Our DFT code; VASP 6.6.1", "by_quantity": ["bulk modulus: AFQMC, under hydrostatic pressure; in a supercell of 8 atoms, carried to the infinite crystal by the RPA", "volume: AFQMC; in a supercell of 8 atoms, carried to the infinite crystal by the RPA"], "in_general": "Auxiliary-field quantum Monte Carlo (AFQMC), without a constraint, in a supercell of up to 168 electrons, carried to the infinite crystal by Hartree–Fock and the random-phase approximation (RPA). It takes three volumes, without vibrations. For twelve simple crystals its volumes lay 0.9% above the measurements in Goldzak et al. (2022) on average, and r²SCAN's 1.2%. Its bulk moduli missed by 2% (at most 8%), and r²SCAN's by 3%. Our DFT code does the random walk, with harder atomic datasets than a ground state's, at their own cutoff. VASP gives Hartree–Fock and the RPA. Our own scripts choose the supercells, extrapolate in the basis and the k-mesh, and add the parts.", "caveats": ["Our DFT code calculated the energy by auxiliary-field quantum Monte Carlo (AFQMC) at 21.90, 24.20 and 26.75 Å³ per atom, in a supercell of 8 atoms at one k-point, with a basis made from PBEsol's orbitals. VASP carried it to the infinite crystal by the random-phase approximation (RPA) on Hartree–Fock orbitals.", "The errors are judged from the walk's noise, and from our tests on other crystals against measurements and in larger supercells."]}, "notes": ["Our DFT code calculated the energy by auxiliary-field quantum Monte Carlo (AFQMC) at 21.90, 24.20 and 26.75 Å³ per atom, in a supercell of 8 atoms at one k-point, with a basis made from PBEsol's orbitals. VASP carried it to the infinite crystal by the random-phase approximation (RPA) on Hartree–Fock orbitals.", "The errors are judged from the walk's noise, and from our tests on other crystals against measurements and in larger supercells. The curve's shape is r²SCAN's: the volume takes only its slope from AFQMC, and the bulk modulus its curvature too."], "structure": {"cell": {"a": 5.785}, "sites": [["Ag", "4a", 0, 0, 0], ["Br", "4b", 0.5, 0.5, 0.5]], "relaxed_in": "r²SCAN", "starting_structure": "a measured one from the Crystallography Open Database"}, "values": {"volume_by_AFQMC_in_Å³_per_atom": 23.9, "correction_by_AFQMC_to_the_volume_in_%": -1.2, "bulk_modulus_by_AFQMC_in_GPa": 49}, "notes_on_the_results": {"notes": ["Volume by AFQMC: 23.90 ± 0.50 Å³ per atom, with the atoms at rest, which is 1.2% smaller than r²SCAN's 24.20. That makes a = 5.761 ± 0.040 Å. The difference is no more than the error, so it doesn't settle which volume is the larger.", "Bulk modulus by AFQMC: 49 ± 6 GPa, at that volume. On the same path r²SCAN gives 45 GPa, at its own volume.", "From the smallest volume to the largest, AFQMC's energy changes by 10 meV per atom, and r²SCAN's by −7. Of AFQMC's, Hartree–Fock gives −277, the RPA's correlation 252 and the walk 35.", "Found in the same way, and set against r²SCAN's, the volume with Hartree–Fock alone is far over 5% larger, and with the RPA on Hartree–Fock orbitals it is about 1% larger."], "on_the_method": {"uncertainty_of_the_calculation": {"bulk modulus": "6.0 GPa", "volume": "0.5 Å³ per atom"}}}, "run_times": {"this_calculation": ["Our DFT code, PBEsol ground state (2 atoms, 80 k-points): 1 s on 4 vCPUs (Intel Xeon).", "Our DFT code, r²SCAN relaxation in a fixed cell, 3 runs (2 atoms, 9×9×9 k-mesh, 1 step): 2 s each on 4 vCPUs (Intel Xeon), summing to 6 s.", "Our DFT code, free-projection AFQMC energy with its PBEsol orbitals, 3 runs (8 atoms, 1 k-point, 72 correlated electrons, 234 orbitals): from 8.4 min (statistical error of 0.7 meV per atom) to 22 min (statistical error of 0.8 meV per atom) on 32 vCPUs (Intel Xeon), summing to 40 min."]}}